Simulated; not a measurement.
{"formula": "PuTe2", "space_group": "P4/nmm", "property": "electric field gradients and quadrupole couplings", "method": {"name": "r²SCAN+rVV10", "program": "dft", "known_error": "In our tests on 74 crystals, none a known magnet or with a U, 83 quadrupole couplings lay typically 10% from the measured ones, but small ones can be far off, and in four salts with nearly degenerate d orbitals Fe's Mössbauer splittings were mostly 1.6 to 3 times too large."}, "notes": ["The gradients are for atoms at rest. Vzz is the tensor's principal value of largest size. A site's number counts its element's sites in the structure's order.", "Spin–orbit coupling is left out, which can move the gradients at and beside Pu and Te. In our tests it moved some heavy elements' by next to nothing, and Bi's in Bi₂Se₃ by over half.", "The gradients are those of the magnetic state, whose order, uneven filling of the orbitals or slight distortion can give a site a gradient or an asymmetry that the structure's symmetry forbids. Where it makes a site's atoms differ, the largest is given.", "The remaining notes are on the crystal's structure and ground state.", "A partly filled 5f shell has several states in r²SCAN, and a calculation can end in one that is up to 0.1 eV per atom above the lowest, with another gap and another ranking of the magnetic orders. In our tests, r²SCAN's volumes for metals with moments on plutonium ran from 6% too small to 10% too large.", "The ground state's moments on plutonium are the spins alone, without the orbital moments that spin–orbit coupling brings. The real moments on plutonium, and their order, may be quite different, and in many such metals they vanish.", "DFT can miss strong correlation in the 5f bands of plutonium, so the real states at the Fermi level may be quite different.", "r²SCAN+rVV10 can give a metal moments that are too large, or that the real one lacks, and can choose the wrong order."], "values": {"sites": {"Pu": {"Vzz_1e21_V_per_m2": null}, "Te1": {"Vzz_1e21_V_per_m2": -37.2, "asymmetry": 0.0, "Vzz_axis": "along c"}, "Te2": {"Vzz_1e21_V_per_m2": -4.94, "asymmetry": 0.0, "Vzz_axis": "along c (towards a neighbouring Pu)"}}}, "structure": {"origin_choice": 2, "cell": {"a": 4.446, "c": 9.024}, "sites": [["Pu", "2c", 0.25, 0.25, 0.277], ["Te", "2a", 0.75, 0.25, 0], ["Te", "2c", 0.25, 0.25, 0.6363]], "relaxed_in": "r²SCAN+rVV10", "starting_structure": "a calculated one from the Materials Project"}, "ground_state": {"method": "r²SCAN+rVV10", "program": "dft", "energy_above_hull_meV_per_atom": 0, "magnetic_order": "ferromagnetic"}, "notes_on_the_results": {"notes": ["In 10²¹ V/m², Vzz comes out as +4.74 (asymmetry 0.00) at Pu. That isn't given as a value, since the f shell may be partly filled, and this calculation can't be relied on for which of its orbitals are filled.", "By Löwdin's projections, Te1's p orbital along the axis of Vzz holds 1.52 electrons, and the two across it 1.27 each on average; Te2's p orbital along the axis of Vzz holds 1.48 electrons, and the two across it 1.45 each on average. These counts move charge from anions to cations, so they compare only between sites with like neighbours, and to about 0.03 electron. In our tests such counts followed large changes of a gradient, but not always those of about 10%.", "The remaining notes are on the crystal's structure and ground state.", "An estimate puts this formula's other structure higher. It rests on a stored DFT result in the DFT code's r²SCAN, shifted by a fit to the scale of the DFT code's r²SCAN+rVV10. Only the shift depends on a structure that a learned potential relaxed."]}, "run_times": {"this_property": ["r²SCAN+rVV10 single point with electric field gradients, 2 runs (6 atoms, spin-polarised): 32 s (980 k-points) and 61 s (2,250 k-points) on 16 vCPUs (AMD EPYC).", "r²SCAN+rVV10 single point (6 atoms, 864 k-points, spin-polarised): 38 s on 16 vCPUs (AMD EPYC).", "Together these used 35 vCPU-minutes."]}}